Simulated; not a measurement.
{"formula": "Sm2BiO2", "space_group": "I4/mmm", "property": "orbital make-up of the electronic states", "method": {"name": "r²SCAN, with Löwdin's projections of the states", "program": "our DFT code", "known_error": "In our tests on 61 crystals, our DFT code and VASP agreed within 0.05 eV on a centre and 1 point on a share nine times in ten, but another choice of orbitals often changes a share by 10 to 60% of itself, and typically moves a centre by 0.1 eV, or by 0.3 for an early metal's d and 0.7 for a metal's p."}, "notes": ["Our DFT code projects the states on free atoms' orbitals, made orthogonal by Löwdin's method, and our own script averages over energy, so counts and shares are approximate.", "A shell's centre is the mean energy of the middle 80% of its filled states, over all its element's atoms, and its marks are the means around their 10% and 90% points. Its count includes its share of the bonds, so a formally empty shell has one too.", "What a shell has below the lowest energy that is counted, as in the 2s bands of N, O and F, is left out, so its count can be short.", "Energies are from the Fermi level, and states are counted down to −12 eV, or −17 for Bi 6s. A shell may have gaps between its marks, so its centre is a mean and needn't be a level. Weight in a distant band can pull a mark far out, and the centre too.", "Densities of states are of both spins, and are converged to about 5%, except beside narrow peaks and in dips. Those at the Fermi level are averaged over about 0.1 eV, so beside a steep edge they take in its tail.", "The rest of the states lies in shells that aren't named, such as most elements' outer s, or in no orbital, as between the atoms. Most metals' empty p shells aren't projected on, so their neighbours' counts and shares take in part of that weight.", "The d shell of Sm is wide enough to take in part of the neighbours' states, so its weight in the filled states and at the Fermi level can be too high.", "These states are calculated without spin–orbit coupling, which would split Bi 6p.", "The remaining notes are on the crystal's structure and ground state.", "Sm is calculated as trivalent, with its 4f electrons held in the core, so their moment and levels are left out. Its PAW file is pslibrary's, regenerated with an added f projector that was set by agreement with VASP.", "The ground state's values with spin–orbit coupling are our DFT code's without it, plus the changes that VASP finds in r²SCAN, since our DFT code can't add it with our PAW files that hold 4f electrons in the core."], "values": {"filled_shells": {"Sm 5d": {"electrons_per_atom": 1.4, "centre_eV": -4.3, "lower_mark_eV": -6.4, "upper_mark_eV": -1.4}, "Bi 6s": {"electrons_per_atom": 1.8, "centre_eV": -10.51, "lower_mark_eV": -11.0, "upper_mark_eV": -9.0}, "Bi 6p": {"electrons_per_atom": 3.8, "centre_eV": -1.85, "lower_mark_eV": -3.3, "upper_mark_eV": -0.8}, "O 2p": {"electrons_per_atom": 4.8, "centre_eV": -4.55, "lower_mark_eV": -5.4, "upper_mark_eV": -3.3}}, "states_at_the_fermi_level_per_eV_per_atom": 0.13, "mean_states_per_eV_per_atom_in_ranges_from_the_fermi_level": {"−1.5 to 0 eV": 0.27, "−0.3 to 0 eV": 0.13, "0 to 0.3 eV": 0.13, "0 to 1.5 eV": 0.13}, "shares_at_the_fermi_level_percent": {"Bi 6p": 72, "Sm 5d": 18, "O 2p": 4, "Bi 6s": 2, "the rest": 5}, "states_at_the_fermi_level_per_eV_per_atom_of_its_element": {"Sm 5d": 0.058, "Bi 6s": 0.014, "Bi 6p": 0.47, "O 2p": 0.013}}, "structure": {"cell": {"a": 3.95, "c": 13.775}, "sites": [["Sm", "4e", 0, 0, 0.3337], ["Bi", "2a", 0, 0, 0], ["O", "4d", 0, 0.5, 0.25]], "relaxed_in": "r²SCAN", "starting_structure": "a calculated one from the Materials Project"}, "ground_state": {"method": "r²SCAN", "program": "our DFT code", "energy_above_hull_meV_per_atom": 0, "magnetic_order_without_4f_moments": "none"}, "notes_on_the_results": {"notes": ["Within 1.5 eV of the Fermi level the density of states, per eV and atom and averaged over about 0.1 eV, is highest (0.94) at the lower end of that range. Within 1.5 eV of the Fermi level it is lowest (0.018) at +1.40 eV."]}, "run_times": {"this_property": ["Our DFT code, r²SCAN single point with density of states (5 atoms, 9×9×9 k-mesh, 17×17×17 k-mesh for the density of states): 9 s on 16 vCPUs (AMD EPYC)."]}}